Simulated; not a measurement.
{"formula": "Ca3Ni2O7", "space_group": "Cmc2_1", "property": "magnetic moments under pressure", "method": {"name": "r²SCAN+U (U = 2.4 eV on Ni), from cells of slightly less and more volume with the shape and atoms relaxed, at 0 K", "program": "dft", "known_error": "In our tests of r²SCAN on three strongly magnetic metals, the net moment's fall with pressure was within 12% of the measured one in two of them, but three times too small in YFe₂, and in 29 crystals whose d ln m/d ln V was 1 or more, another meta-GGA found no magnetic order in half, and typically differed by a factor of two in the rest."}, "notes": ["The remaining notes are on the crystal's structure and ground state.", "r²SCAN+U can choose the wrong magnetic order, or give one to a crystal that really has none."], "caution": "The crystal's structure or ground state is in some doubt; see the notes after the results.", "structure": {"cell": {"a": 19.141, "b": 5.238, "c": 5.245}, "sites": [["Ca", "4a", 0, 0.2416, 0], ["Ca", "8b", 0.1855, 0.2438, 0.0815], ["Ni", "8b", 0.0975, 0.2494, 0.5448], ["O", "4a", 0, 0.3225, 0.5506], ["O", "8b", 0.0833, 0.0399, 0.2548], ["O", "8b", 0.1112, 0.4628, 0.8301], ["O", "8b", 0.1953, 0.206, 0.5437]], "relaxed_in": "r²SCAN+U (U = 2.4 eV on Ni)", "starting_structure": "a calculated one from the Materials Project"}, "values": {"log_moment_slope_with_log_volume": 7.28, "hydrostatic_bulk_modulus_GPa": 123}, "ground_state": {"method": "r²SCAN+U", "program": "dft", "energy_above_hull_meV_per_atom": 76, "magnetic_order": "ferrimagnetic", "kind_of_order_is_decided_in_this_method": false}, "notes_on_the_results": {"notes": ["With 2% less and more volume (steps of 0.02 in ln V), and the shape and atoms relaxed, in the same magnetic order, the pressure changes by +2.57 and −2.34 GPa, which is a bulk modulus of 123 GPa. Each 1% of volume changes a by 0.14%, b by 0.41% and c by 0.45%.", "The integral of the spin density's size, which is 0.22 μB per atom, changes by −15.49% when squeezed and by +13.62% when stretched, so d ln m/d ln V is 7.28.", "The remaining notes are on the crystal's structure and ground state.", "The magnetic order is undecided, since the lowest states are too close to rank with confidence.", "The crystal comes out as a metal with its U, which suits insulators: a U favours moments, and an order of charges or orbitals that would open a gap can be missed."]}, "run_times": {"this_property": ["r²SCAN+U relaxation in a fixed cell, 6 runs (24 atoms, 336 k-points, spin-polarised): from 78 s (2 steps) to 2.8 min (5 steps) on 16 vCPUs (AMD EPYC), summing to 14 min."]}}